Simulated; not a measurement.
{"formula": "Zr3Hg", "space_group": "Pm-3n", "property": "electric field gradients and quadrupole couplings", "method": {"name": "r²SCAN", "program": "our DFT code", "known_error": "In our tests on 74 crystals, 83 quadrupole couplings of various elements lay typically 10% from the measured ones, and within 25% four times in five, though small ones can be far off."}, "notes": ["The gradients are for atoms at rest. Vzz is the tensor's principal value of largest size. A coupling is the size of eQVzz/h, for the isotope's tabulated quadrupole moment Q (Stone, IAEA, INDC(NDS)-0833, 2021).", "Spin–orbit coupling is left out, which can move the gradients at and beside Hg. In our tests it moved some heavy elements' by next to nothing, and Bi's in Bi₂Se₃ by over half."], "caution": "The crystal's structure or ground state is in some doubt; see the notes after the results.", "values": {"sites": {"Zr": {"Vzz_1e21_V_per_m2": 9.95, "asymmetry": 0.0, "Vzz_axis": "along ⟨100⟩ (towards a neighbouring Zr)", "isotope": "91Zr", "quadrupole_coupling_size_MHz": 42.3, "highest_NQR_line_MHz": 12.7}, "Hg": {"Vzz_1e21_V_per_m2": 0.0}}}, "structure": {"cell": {"a": 5.584}, "sites": [["Zr", "6c", 0.25, 0, 0.5], ["Hg", "2a", 0, 0, 0]], "relaxed_in": "r²SCAN", "starting_structure": "a measured one from the Crystallography Open Database"}, "ground_state": {"method": "r²SCAN", "program": "our DFT code", "energy_above_hull_meV_per_atom": 0, "magnetic_order": "none"}, "notes_on_the_results": {"notes": ["Among the atoms of Zr, Vzz lies along 3 different directions.", "The remaining notes are on the crystal's structure and ground state.", "Only estimates put some other structures of this formula higher, so one may still be lower. They rest partly on a stored DFT result in VASP's r²SCAN+D4, shifted by a fit to the scale of our DFT code's r²SCAN, and partly on a structure that a learned potential relaxed, and DFT didn't."]}, "run_times": {"this_property": ["Our DFT code, r²SCAN single point with electric field gradients, 2 runs (8 atoms): 12 s (1,024 k-points) and 19 s (2,916 k-points) on 4 vCPUs (AMD EPYC)."]}}